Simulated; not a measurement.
{"formula": "LaWN3", "space_group": "Ama2", "property": "refractive index and optical absorption", "method": {"name": "r²SCAN by independent particles, moved to HSE06's gap, without excitons, local fields, phonons or spin–orbit coupling", "program": "dft", "known_error": "In our tests on 54 crystals with direct gaps over 1.2 eV, it missed the refractive index measured below the gap by 3% on average, while Abbe numbers were about a quarter too high, and absorption near the edge was often only half the measured."}, "notes": ["If p, d or f levels of W form a band edge, spin–orbit coupling mixes them, which can brighten a weak or forbidden transition, though not one that parity forbids, and can shrink the spread between polarisations. r²SCAN misplaces the f levels of La, so the transitions from or to them are unreliable.", "The onsets share the error of HSE06's gap. In our tests on 150 semiconductors to which it gave 1 to 4 eV, HSE06 missed the measured gap by 0.3 eV on average, and was up to about 1 eV too narrow in ionic ones.", "Coordinates of k are in the reciprocal axes of the conventional cell.", "The remaining notes are on the crystal's structure and ground state.", "The gap in r²SCAN is typically 20 to 30% too narrow, by our tests."], "caution": "The crystal's structure or ground state is in some doubt; see the notes after the results.", "values": {"refractive_index_at_long_wavelengths": 2.58, "electronic_permittivity": 6.64, "refractive_index_at_589_nm": 2.77, "refractive_index_at_589_nm_by_polarisation": {"along a": 2.9, "along b": 2.68, "along c": 2.72}, "birefringence_at_long_wavelengths": 0.107, "birefringence_at_589_nm": 0.22, "abbe_number": null, "onset_of_direct_absorption_at_1_per_μm_eV": 2.45, "onset_above_band_gap_eV": 0.13, "onset_of_direct_absorption_at_10_per_μm_eV": 3.31, "direct_absorption_at_589_nm_per_μm": 0, "efficiency_of_an_ideal_solar_cell_0.5_μm_thick_by_direct_absorption_percent": 12.3}, "structure": {"cell": {"a": 3.939, "b": 14.518, "c": 5.814}, "sites": [["La", "4b", 0.25, 0.1796, 0], ["W", "4b", 0.25, 0.4122, 0.0408], ["N", "4b", 0.25, 0.0558, 0.5877], ["N", "4b", 0.25, 0.3173, 0.2492], ["N", "4b", 0.25, 0.3519, 0.7693]], "relaxed_in": "r²SCAN", "starting_structure": "a calculated one from the Alexandria database"}, "ground_state": {"method": "r²SCAN", "program": "dft", "energy_above_hull_meV_per_atom": 30, "magnetic_order": "none"}, "notes_on_the_results": {"notes": ["Every transition is moved up by 0.62 eV, which makes the least direct gap 2.32 eV, as in HSE06. That is also its band gap.", "The transition across r²SCAN's least direct gap, at the zone-boundary point k = (0, 1, 0), is weak: its Kane energy 2|p|²/m is 0.73 eV, as a mean over polarisations (2.2 along a, 0.00 along b and 0.00 along c). The first transition at that point whose mean Kane energy is 1 eV or more lies 0.86 eV higher.", "Some polarisation reaches 1 per μm at 2.34 eV, and at 3.17 eV all of them do, a spread of 0.83 eV. By axis, it is first reached at 2.34 eV along a, 2.86 eV along b and 3.17 eV along c.", "Up to 9 eV, the mean ε₂, smoothed by 0.1 eV, has peaks of 7.7 at 5.5 eV, 7.4 at 6.6 eV and 6.6 at 8.4 eV.", "The mean index rises by 0.1779 from 656 to 486 nm, for an Abbe number of 9.9, which doesn't count, since the crystal absorbs at or near those wavelengths.", "Sunlight (AM1.5G) offers 8.6 mA/cm² above the band gap of 2.32 eV, of which a film 500 nm thick on a mirror, with no reflection at its front, absorbs 6.7. With only the radiative loss of a perfect absorber with that gap, a film's efficiency would be 12.3%.", "The remaining notes are on the crystal's structure and ground state.", "The crystal lies 30 meV per atom above another structure of this formula, one from the Materials Project in space group R3c."]}, "run_times": {"this_property": ["HSE06 single point with band energies (10 atoms, 48 k-points, bands at 5 k-points): 19 s on 16 vCPUs (Intel Xeon).", "r²SCAN single point with independent-particle optics (10 atoms, 96 k-points, 48-point k-mesh for the optics, 109 bands, k·p interpolation between the k-points): 83 s on 4 vCPUs (Intel Xeon).", "r²SCAN single point with independent-particle optics (10 atoms, 96 k-points, 1 k-point for the optics, 50 empty bands): 27 s on 4 vCPUs (Intel Xeon).", "Together these used 12 vCPU-minutes."]}}